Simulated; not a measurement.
{"formula": "Mo2TeSe2S", "space_group": "P3m1", "property": "band gap", "method": {"name": "HSE06, without phonons or spin–orbit coupling, but for the values that name the coupling", "program": "dft", "known_error": "In our tests HSE06 closed several narrow gaps, of up to 0.3 eV, and an optical one of 0.75 eV. A zero can also be false where the real crystal has a lower symmetry."}, "notes": ["The calculation keeps the crystal's symmetry, so it could miss a gap that needs orbitals or charges to order, or atoms to pair."], "caution": "The crystal's structure or ground state is in some doubt; see the notes after the results.", "values": {"band_gap_eV": 0.0, "band_gap_with_spin_orbit_eV": 0.0}, "structure": {"cell": {"a": 3.324, "c": 26.439}, "sites": [["Mo", "1a", 0, 0, 0], ["Mo", "1a", 0, 0, 0.4855], ["Mo", "1b", "1/3", "2/3", 0.2386], ["Mo", "1b", "1/3", "2/3", 0.7473], ["Te", "1a", 0, 0, 0.6761], ["Te", "1a", 0, 0, 0.8185], ["Se", "1a", 0, 0, 0.1761], ["Se", "1a", 0, 0, 0.301], ["Se", "1b", "1/3", "2/3", 0.423], ["Se", "1b", "1/3", "2/3", 0.548], ["S", "1b", "1/3", "2/3", 0.0571], ["S", "1b", "1/3", "2/3", 0.9429]], "relaxed_in": "r²SCAN+rVV10", "starting_structure": "a calculated one from the Alexandria database"}, "ground_state": {"method": "r²SCAN+rVV10", "program": "dft", "energy_above_hull_meV_per_atom": 43, "band_gap_eV": 0.0, "band_gap_with_spin_orbit_eV": 0.0, "magnetic_order": "none"}, "notes_on_the_results": {"notes": ["The valence and conduction bands overlap, by at least 0.10 eV.", "When HSE06 is made self-consistent with spin–orbit coupling, any gap is still under 0.05 eV.", "The remaining notes are on the crystal's structure and ground state.", "The crystal's relaxation moved far from the starting structure.", "The ground state's bands, in r²SCAN+rVV10, touch or overlap only slightly, and that functional can close a real gap."]}, "run_times": {"this_property": ["HSE06 single point with band energies (12 atoms, 64 k-points, bands at 4 k-points): 67 s on 16 vCPUs (AMD EPYC).", "HSE06 single point (12 atoms, 64 k-points): 72 s on 16 vCPUs (AMD EPYC).", "HSE06+SOC single point with band energies (12 atoms, 64 k-points, bands at 1 k-point): 4.4 min on 32 vCPUs (AMD EPYC).", "Together these used 3.0 vCPU-hours."]}}